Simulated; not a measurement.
{"property": "core-level binding energies and their shifts (XPS)", "surface": "amorphous SiO₂ with 4.1 F per nm²", "species": "AlMe2Cl (chlorodimethylaluminium), adsorbed whole. Its Al is bonded to 1 F of the surface.", "structure_from": "r²SCAN+rVV10 in our DFT code relaxed it, after a search with a learned potential. It's the lowest structure found in which the adsorbate stays whole, but the search also met a lower product of a reaction. In that functional it lies at -0.71 eV from the clean slab and the free adsorbate.", "series": ["Core levels after adsorption of the methylaluminium chlorides on amorphous SiO₂ with 4.1 F per nm², changing the number of Cl", "Core levels after adsorption of compounds of Al on amorphous SiO₂ with 4.1 F per nm², changing the ligands", "Core levels after adsorption of AlMe2Cl on fluorinated SiO₂, changing its form and face", "Core levels after adsorption of AlMe2Cl on amorphous SiO₂, changing how the surface is ended"], "slab": "The slab was cut from a glass that the learned potential PET-MAD-S 1.6 quenched from the melt, and that r²SCAN+rVV10 relaxed to zero stress. Its lower part is held, and the cut bonds there are capped with H or OH. That potential chose which silanols to condense, and annealed the top, and r²SCAN+rVV10 then chose among several forms. F took the place of every silanol's OH, and one Si bears two. Here its cell has 54 O, 29 Si, 12 H, 6 F, Al, 2 C and Cl in all, on 1.45 nm², which makes 0.69 of the added species per nm². This is one patch of 1.5 nm² of one glass, whose sites differ from each other and from other patches'. It has strained small rings, and hollows about 5 Å deep. Its highest filled level lies at its back. The clean face is metastable, as a rearranged form of a slab of 95 atoms lies about 1.6 eV lower in r²SCAN+rVV10.", "definition": "A binding energy is the energy that takes one electron out of that atom's core shell, with the other electrons relaxed and the nuclei held, as in the main line of an X-ray photoelectron spectrum (XPS). It counts from the clean face's vacuum level, with the substrate's own lines held where they are on the clean face, as spectra are aligned in practice. A measured spectrum counts from the sample's Fermi level, and so lies several eV lower, so it's the distances between the lines here, the substrate's included, that compare with one. A shift is this line less the other, so that a positive one is a higher binding energy. Its initial-state part is the change in the depth of the shell's Kohn–Sham level without a hole, and its final-state part is the rest, which is negative where the hole is better screened. Satellites, multiplets and vibrations are left out.", "method": "Plane-wave PAW DFT in VASP 6.6.1, in r²SCAN, HSE06 and PBEsol, all on that one structure, with a cutoff of 450 eV, real-space projectors, Gaussian smearing of 0.05 eV, the Γ point, and the Coulomb kernel cut off across the vacuum. The PAW files are O, Si_GW, H, F, Al_GW, C and Cl_GW. Each energy is the difference of two self-consistent total energies, with and without the hole (ΔSCF). The hole is spherical and has no spin, and the rest of the core is frozen. The runs have no spin. The electron leaves the slab. Our own classical correction turns the thin slab, with a hole in every cell, into a thick solid with one hole. It treats the hole as a charge in a layered dielectric (after Komsa and Pasquarello, Phys. Rev. Lett. 110, 095505, 2013), whose permittivity is the slab's own answer to a field in r²SCAN. With a hole the bands' fillings are held, with few or no empty bands, so VASP's warnings of too few bands and of their order are expected. The energy is minimised until a step gains under 3 meV, or for at most 16 steps (twice, if those still gain over 30), in PBEsol from the ground state's orbitals, and then in each other functional from the last one's. That aims at the state which grows out of the ground state, though where the hole pulls an empty level down, electrons can drift into it. Charges are Bader's, from critic2, and count the hole's own. They're only a rough guide to a shift, since a hole makes its atom's basin swell, and the border between two atoms of one element moves easily. So a species' gain of Bader electrons overstates what the hole draws from the slab, most of all where its atom is bonded to the surface. A bond here is a distance within about 0.4 Å of the sum of two covalent radii.", "scale": "The calculation gives only differences, so each functional is made to match one measured line of each element, which no shift depends on: Al 2p3/2 at 72.7 eV from the Fermi level in aluminium (as given by Preobrajenski et al., 2021), with HSE06 made to match r²SCAN on AlCl3 gas instead; Cl 2p3/2 at 207.39 eV in HCl gas (as given by Beach, 1985); C 1s at 290.84 eV in CH4 gas (as given by Wang and Chong, 2025); F 1s at 694.31 eV in HF gas (as given by Beach, 1985); O 1s at 539.9 eV in H2O gas (as given by Ozaki et al., 2016); Si 2p3/2 at 107.1 eV in SiH4 gas (our estimate from the 107.3 eV that Ozaki et al., 2016 give for Si 2p, which we take for the doublet's centre). ", "known_errors": "Our lab check was on OH, water and small molecules on oxides, half of them on TiO₂. r²SCAN missed 14 measured shifts between two lines of one element in one sample by 0.30 eV on average, or 11% of their mean size (HSE06 by 0.31 eV and PBEsol by 0.29 eV), and by 1.1 at most, and had the right sign in 14 of the 14 of 0.2 eV or more. It missed 4 distances between lines of unlike elements by 0.34 eV on average, or 0.16% (HSE06 by 0.26 eV and PBEsol by 0.53 eV), and by 0.5 at most. That met our own marks. It had no case like this one, with such a species on this sort of substrate, so these values' errors may be larger. The scale of Al is set in a metallic crystal, and carries over to other materials less well. On such scales r²SCAN's binding energies of gases were off from measurements by -0.1 to +0.1 eV for Sn, -1.2 to -0.3 eV for Ti, -1.1 to -0.3 eV for Cr, +0.3 to +0.4 eV for Fe and +0.2 to +0.9 eV for Co (at most 0.3%), and no other element was tested. A distance between such a line and another element's has that error too, and shifts between like compounds should be surer. On the molecules by which we chose the PAW files, r²SCAN's shifts differed on average from those of all-electron PySCF, whose whole core relaxes, by 0.15 eV for Al (6%; 6 molecules; 0.09 eV in the final-state part alone), 0.09 eV for Cl (3%; 7 molecules; 0.03 eV in the final-state part alone), 0.05 eV for C (1%; 10 molecules; 0.03 eV in the final-state part alone), 0.03 eV for F (3%; 8 molecules; 0.01 eV in the final-state part alone), 0.03 eV for O (2%; 8 molecules; 0.05 eV in the final-state part alone) and 0.18 eV for Si (7%; 6 molecules; 0.11 eV in the final-state part alone). In tests on a few insulators and semiconductors, a line moved by 0.03 eV on average and 0.16 at most with the holes twice as far apart, at the same coverage (21 holes, in PBEsol); by 0.03 eV on average and 0.10 at most with a thicker slab (9 holes, in PBEsol); by 0.01 eV on average and 0.08 at most with a finer k-mesh (15 holes, in PBEsol); by 0.03 eV on average and 0.13 at most with a cutoff of 600 eV and exact projectors (9 holes, in r²SCAN). Between our thin slabs of one compound, the distance of the substrate's own lines from each other varies by up to about 0.4 eV (0.7 in SrTiO₃). No shift of a surface species from a free molecule was checked against measurements, and such a one also has the error of the face's vacuum level. The lines are for this coverage, and include the field of the species in the other cells. In three PBEsol tests outside metals, a quarter of the coverage moved a line by 0.14 to 0.37 eV, or 14 to 27% of the species' change to the vacuum level. A line also depends on its structure: bonds 0.02 Å shorter moved one molecule's Hf 4f by 0.22 eV.", "substrate": {"about": "Its own lines are of a hole on one atom near the clean slab's middle, which is only 5 Å under its outermost atoms, moved by their initial-state shifts to the mean of that element's atoms there.", "binding_energy_eV": {"Si 2p3/2": {"r²SCAN": 109.51, "HSE06": 109.57, "PBEsol": 109.25}, "O 1s": {"r²SCAN": 538.8, "HSE06": 538.8, "PBEsol": 538.77}}, "standard_deviation_of_those_atoms'_levels_in_r²SCAN_eV": {"Si": 0.17, "O": 0.17}, "electronic_permittivity_in_the_slab's_middle_in_r²SCAN": 2.3, "change_of_the_vacuum_level_from_the_clean_face's_in_r²SCAN_eV": 0.05}, "lines": [{"line": "Al 2p3/2", "atom": "Al1", "which_is": "Al in AlMe2Cl, bonded to 2 C and Cl, and to F of the surface", "atoms_like_it_with_itself": 1, "bond_lengths_ang": {"C": [1.94, 1.95], "Cl": [2.15], "surface F": [2.13]}, "height_over_the_clean_face's_outermost_heavy_atom_ang": 0.0, "binding_energy_eV": {"r²SCAN": 79.6, "HSE06": 79.56, "PBEsol": 79.44}, "shifts": [{"from": "free AlMe2Cl's Al bonded to 2 C and Cl", "eV": {"r²SCAN": -0.85, "HSE06": -0.87, "PBEsol": -0.93}, "initial-state_part_in_r²SCAN_eV": -0.1, "final-state_part_in_r²SCAN_eV": -0.75}], "in_r²SCAN": {"bader_charge_without_and_with_the_hole_e": [2.31, 2.4], "species'_gain_of_bader_electrons_with_the_hole": 0.08, "correction_for_the_hole's_images_already_included_eV": 2.37}}, {"line": "Cl 2p3/2", "atom": "Cl2", "which_is": "Cl in AlMe2Cl, bonded to Al", "atoms_like_it_with_itself": 1, "bond_lengths_ang": {"Al": [2.15]}, "height_over_the_clean_face's_outermost_heavy_atom_ang": -0.4, "binding_energy_eV": {"r²SCAN": 204.45, "HSE06": 204.41, "PBEsol": 204.41}, "shifts": [{"from": "free AlMe2Cl's Cl bonded to Al", "eV": {"r²SCAN": -0.9, "HSE06": -0.92, "PBEsol": -0.96}, "initial-state_part_in_r²SCAN_eV": -0.1, "final-state_part_in_r²SCAN_eV": -0.8}], "in_r²SCAN": {"bader_charge_without_and_with_the_hole_e": [-0.82, 0.01], "species'_gain_of_bader_electrons_with_the_hole": 0.06, "correction_for_the_hole's_images_already_included_eV": 2.32}}, {"line": "C 1s", "atom": "C3", "which_is": "C in AlMe2Cl, bonded to 3 H and Al", "atoms_like_it_with_itself": 2, "bond_lengths_ang": {"H": [1.09, 1.09, 1.09], "Al": [1.94]}, "height_over_the_clean_face's_outermost_heavy_atom_ang": 1.9, "binding_energy_eV": {"r²SCAN": 289.01, "HSE06": 289.04, "PBEsol": 289.07}, "shifts": [{"from": "free AlMe2Cl's C bonded to 3 H and Al", "eV": {"r²SCAN": -0.9, "HSE06": -0.9, "PBEsol": -0.92}, "initial-state_part_in_r²SCAN_eV": -0.34, "final-state_part_in_r²SCAN_eV": -0.56}], "in_r²SCAN": {"bader_charge_without_and_with_the_hole_e": [-0.74, -1.37], "species'_gain_of_bader_electrons_with_the_hole": 0.04, "range_of_the_like_atoms'_initial-state_shifts_from_this_one_eV": [0.0, 0.27], "correction_for_the_hole's_images_already_included_eV": 2.54}}, {"line": "F 1s", "atom": "F4", "which_is": "surface F bonded to Si, and to Al of the species", "atoms_like_it_with_itself": 1, "bond_lengths_ang": {"Si": [1.6], "species Al": [2.13]}, "height_over_the_clean_face's_outermost_heavy_atom_ang": -0.5, "binding_energy_eV": {"r²SCAN": 694.4, "HSE06": 694.32, "PBEsol": 694.22}, "in_r²SCAN": {"bader_charge_without_and_with_the_hole_e": [-0.87, -0.06], "correction_for_the_hole's_images_already_included_eV": 2.27}}], "agreement_of_the_functionals": {"shifts_whose_sign_they_agree_on": 3, "shifts_whose_sign_they_disagree_on": 0, "their_mean_span": "0.05 eV, or 6% of the shifts' mean size"}, "clean_face's_top_atoms'_binding_energies_in_r²SCAN_eV": ["F bonded to Si, 0.2 Å deep: 693.22"], "structure": {"about": "In Å, with z along the outward normal. The atoms with lines are numbered, and the rest of the species and the slab's nearest atoms follow.", "cell_ang": [[12.048, 0.0, 0.0], [-0.184, 12.041, 0.0], [0.0, 0.0, 23.0]], "atoms": ["Al1 0.00 0.00 0.00", "Cl2 -0.21 2.10 -0.40", "C3 0.22 -0.47 1.86", "F4 2.06 0.00 -0.54", "C -0.78 -1.11 -1.40", "H -0.43 -0.86 -2.40", "H -1.86 -0.93 -1.40", "H -0.65 -2.18 -1.25", "H 0.55 -1.50 2.00", "H -0.72 -0.35 2.41", "H 0.95 0.18 2.36", "Si 3.23 0.03 -1.62", "F 3.90 -1.39 -1.59", "O 2.60 0.33 -3.05", "O 4.34 1.08 -1.14", "O -3.48 -13.06 -3.46", "F 1.98 -2.72 -0.05", "O 1.77 -2.79 -2.62", "O 0.84 -4.75 -1.16", "Si 2.04 -3.69 -1.28", "O -3.26 -10.47 -2.34", "O -1.06 -10.60 -4.49", "O -0.65 -6.85 -1.15", "Si -4.00 -11.52 -3.34", "O 1.04 2.36 -3.58", "O -1.20 -8.35 -3.23", "O -2.92 -8.13 -1.20", "F 1.94 -7.12 -1.23", "Si -1.83 -7.35 -2.12"]}, "run_times": ["the ground state of a slab in VASP, in PBEsol and then r²SCAN and then HSE06, with its answer to a field (105 atoms): 1,302 s on 16 vCPUs (AMD EPYC).", "a core hole of a slab in VASP, in PBEsol and then r²SCAN and then HSE06, 4 runs (105 atoms): 474 to 590 s each on 16 vCPUs (AMD EPYC)."]}